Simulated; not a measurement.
{"formula": "MgSiTeO6", "space_group": "P-31c", "property": "refractive index and optical absorption", "method": {"name": "r²SCAN by independent particles, moved to HSE06's gap, without excitons, local fields, phonons or spin–orbit coupling", "program": "dft", "known_error": "In our tests on 54 crystals with direct gaps over 1.2 eV, it missed the refractive index measured below the gap by 3% on average, while Abbe numbers were about a quarter too high, and absorption near the edge was often only half the measured."}, "notes": ["If p, d or f levels of Te form a band edge, spin–orbit coupling mixes them, which can brighten a weak or forbidden transition, though not one that parity forbids, and can shrink the spread between polarisations.", "The remaining notes are on the crystal's structure and ground state.", "The gap in r²SCAN is typically 20 to 30% too narrow, by our tests."], "values": {"refractive_index_at_long_wavelengths": 1.8, "electronic_permittivity": 3.25, "refractive_index_at_589_nm": 1.82, "refractive_index_at_589_nm_by_polarisation": {"across c": 1.86, "along c": 1.75}, "birefringence_at_long_wavelengths": 0.101, "birefringence_at_589_nm": 0.107, "abbe_number": 57, "onset_of_direct_absorption_at_1_per_μm_eV": 5.46, "onset_above_band_gap_eV": 0.25, "onset_of_direct_absorption_at_10_per_μm_eV": 6.0, "direct_absorption_at_589_nm_per_μm": 0, "efficiency_of_an_ideal_solar_cell_0.5_μm_thick_by_direct_absorption_percent": 0.0}, "structure": {"cell": {"a": 4.851, "c": 9.052}, "sites": [["Mg", "2b", 0, 0, 0], ["Si", "2c", "1/3", "2/3", 0.25], ["Te", "2d", "2/3", "1/3", 0.25], ["O", "12i", 0.0199, 0.3707, 0.1381]], "relaxed_in": "r²SCAN", "starting_structure": "a calculated one from the Alexandria database"}, "ground_state": {"method": "r²SCAN", "program": "dft", "energy_above_hull_meV_per_atom": 49, "magnetic_order": "none"}, "notes_on_the_results": {"notes": ["Every transition is moved up by 1.22 eV, which makes the least direct gap 5.36 eV, as in HSE06. The band gap in HSE06 is 5.22 eV, and without phonons nothing is absorbed between the two.", "The transition across r²SCAN's least direct gap, at Γ, is forbidden or nearly so: its Kane energy 2|p|²/m is under 0.01 eV. The first transition at that point whose mean Kane energy is 1 eV or more lies 0.07 eV higher.", "Some polarisation reaches 1 per μm at 5.42 eV, and at 5.80 eV all of them do, a spread of 0.38 eV. By axis, it is first reached at 5.80 eV across c and 5.42 eV along c.", "Up to 12 eV, the mean ε₂, smoothed, has peaks of 2.0 at 7.6 eV, 2.3 at 9.9 eV and 7.2 at 11.6 eV.", "The onsets share the error of HSE06's gap. In our tests on crystals other than halides to which it gave 4 to 6 eV, HSE06 missed 14 measured band gaps by 0.4 eV on average, nearly always too narrow, and 28 edges of absorption by as much, either way."]}, "run_times": {"this_property": ["HSE06 single point with band energies (18 atoms, 32 k-points, bands at 2 k-points): 22 s on 16 vCPUs (AMD EPYC).", "r²SCAN single point with independent-particle optics, 2 runs (18 atoms, 108 k-points): 12 s (1 k-point for the optics, 29 empty bands) and 9.2 min (45 empty bands) on 4 vCPUs (AMD EPYC).", "Together these used 43 vCPU-minutes."]}}